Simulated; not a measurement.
{"formula": "GaAl3N4", "space_group": "P-43m", "property": "point defect", "of": {"defect": "interstitial N"}, "method": {"name": "r²SCAN supercell at one k-point, searched from several starting structures in PBEsol, relaxed in VASP, given its energies by single points in our DFT code, corrected for its size, and set against HSE06's band edges", "program": "VASP 6.6.1 for the supercells' structures, with our DFT code for their energies, our DFT code for the band edges and the permittivity, and pydefect 0.10.1 for the correction", "known_error": "This sort of defect wasn't checked systematically, but donors' levels deeper than 0.1 eV were 0.4 eV from measured ones on average, and anion vacancies' 0.6 eV; formation energies were 0.5 eV off for Schottky and Frenkel pairs, nearly all in halides, and a like calculation of neutral oxygen vacancies was 0.8 eV off. All those tests but the oxygen vacancies' had VASP's energies for the supercells, and not our DFT code's. The cells weren't relaxed again in our DFT code, which would usually change the energies only slightly. A capture's relaxation and emission peak are more sensitive to that."}, "notes": ["Aligned by the mean electrostatic potential, HSE06's valence-band top lies 0.65 eV below r²SCAN's, and its conduction-band bottom 0.01 eV below r²SCAN's, whose gap is 4.00 eV with the supercell's settings. Unless it is said below, a deep level stays put while those edges move, so its depth changes by that edge's shift.", "N₂ is taken as no richer than at 1000 K and 1 bar, and all else is at 0 K.", "The remaining notes are on the crystal's structure and ground state.", "The gap in r²SCAN is typically 20 to 30% too narrow, by our tests."], "caution": "Some of these results are doubtful; see the notes after them.", "structure": {"cell": {"a": 4.401}, "sites": [["Ga", "1a", 0, 0, 0], ["Al", "3c", 0, 0.5, 0.5], ["N", "4e", 0.2555, 0.2555, 0.2555]], "relaxed_in": "r²SCAN", "starting_structure": "a calculated one from the Open Quantum Materials Database"}, "values": {"host_band_gap_eV": 4.63, "stable_charges": [3, 2, 1, 0, -1], "further_charges_may_be_stable": true, "transition_levels": [{"charges": "+3/+2", "above_valence_band_eV": 0.13, "below_conduction_band_eV": 4.5}, {"charges": "+2/+1", "above_valence_band_eV": 0.74, "below_conduction_band_eV": 3.89}, {"charges": "+1/0", "above_valence_band_eV": 2.35, "below_conduction_band_eV": 2.28}, {"charges": "0/-1", "above_valence_band_eV": 3.33, "below_conduction_band_eV": 1.3}], "formation_energy_with_fermi_level_at_valence_band_top_eV": {"+3": 2.63, "+2": 2.76, "+1": 3.5, "0": 5.85, "-1": 9.18, "-2": 14.65, "-3": 19.2}, "formation_energy_with_fermi_level_in_mid_gap_eV": 5.81, "growth_for_these_energies": {"favours_the_defect": "most", "chemical_potentials_from_elements_at_0_K_eV": {"N": -1.03}, "in_equilibrium_with": ["the phases into which the crystal would decompose, in its place", "N₂ gas at 1000 K and 1 bar"]}, "opposite_growth": {"chemical_potentials_from_elements_at_0_K_eV": {"N": -1.31}, "in_equilibrium_with": ["the phases into which the crystal would decompose, in its place", "elemental Ga", "solid AlN from the Materials Project"], "adds_to_formation_energy_eV": 0.28}, "unpaired_electrons": {"+3": 0, "+2": 1, "+1": 2, "0": 1, "-1": 0}, "capture_of_a_carrier": {"charge_before": 0, "captures": "hole", "zero_phonon_line_eV": 2.35, "relaxation_energy_eV": 1.23, "mean_phonon_energy_meV": 83, "huang_rhys_factor": 14.8, "classical_barrier_to_nonradiative_capture_eV": 0.26, "emission_peak_if_radiative_eV": 1.13, "emission_width_at_300_K_eV": 0.78}}, "ground_state": {"method": "r²SCAN", "program": "our DFT code", "energy_above_hull_meV_per_atom": 20, "magnetic_order": "none"}, "notes_on_the_results": {"notes": ["Charges from +3 to −3 were calculated, in a supercell of 72 atoms whose images lie 9.8 Å apart. There, at one mean-value k-point, away from Γ, VASP relaxed 24 defect structures with PBEsol, and then, with r²SCAN, the best at each charge that the defect held. A relaxation stops, often at its first step in the second functional, once it is predicted to gain under 4 meV more in the first or 8 meV in the second, and that gain is counted. One that runs out of steps may have up to 50 meV left. The size correction (after Kumagai and Oba) uses a static permittivity of 8.4.", "The formation energies and levels are from single points in our DFT code with r²SCAN, at the same k-point, on the structures that VASP relaxed: the perfect cell's and the defect's at charges of +3, +2, +1, 0, −1, −2 and −3. The elements' energies are our DFT code's too, as the chemical potentials are. The structures, the spins, the orbitals that decide which states count and the relaxation that follows a capture are VASP's. So are r²SCAN's own gap and band edges above.", "At a charge of −1, it has 1 N at 1.51 Å and 1 Al at 1.76 Å, and one N atom has moved 0.8 Å away from it. At a charge of 0, with one unpaired electron and 62% of the atoms' spin on one N, it has 1 N at 1.39 Å. At a charge of +1, with two unpaired electrons and 80% of the atoms' spin on two N, it has 1 N at 1.28 Å. At a charge of +2, with one unpaired electron and 81% of the atoms' spin on two N, it has 1 N at 1.21 Å. At a charge of +3, it has 1 N at 1.16 Å.", "At a charge of −3 it or the atoms near it can rearrange, but the best such structure that was found misses being stable by 0.76 eV where it comes nearest: it has 3 Al at 1.76 Å and 1 Ga at 1.79 Å.", "These energies put the crystal 20 meV per atom above its competing phases of other formulas, which is within the functional's error, so it is taken as level with them, which narrows the chemical potentials' range or fixes them. From its element at 0 K, whatever else that would form, it costs 1.03 eV less.", "At a charge of 0 the defect can capture a hole from the valence-band top, which frees 2.35 eV. The atoms then move, by 3.2 amu^½ Å in mass-weighted distance, and give 1.23 eV to phonons, so the emission peaks at 1.13 eV. Of that relaxation, 0.20 eV is the correction for the cell's size, mostly for the ions' polarisation beyond it. The motion and its forces are only those within the cell. By the forces that set off that motion, the phonons' mean energy is 83 meV, and so the Huang–Rhys factor is 15. That makes the band 0.75 eV wide at half its height in the cold, and 0.78 eV at 300 K. The two states' parabolas cross 0.26 eV up, which is the classical barrier to capture without light. Any error in HSE06's gap passes into these energies. Stiff modes rule the phonons' mean energy, so the Huang–Rhys factor is a lower bound. In our tests in GaN, this method's emission peaks were 0.15 to 0.9 eV too low.", "That near the valence-band top, and at so high a charge, (+3/+2) may not lie in the gap at all, given the error of the correction for the cell's size. The search stops at a charge of +3, though the defect has more electrons to lose. So a level may be missing, and the formation energy too high where the Fermi level is low.", "The size correction reaches 2.4 eV, so the energy at a charge of +3 and −3 is less sure. The level (+3/+2) lies inside r²SCAN's own valence band, and would leave the gap if it moved with that edge to HSE06's. Each charge's spin was chosen in PBEsol, at a k-point that splits degenerate levels, so a higher one may be the true one. Only its likeliest places were calculated, so a lower one may have been missed. Only the nearest neighbours are listed, so longer bonds may be left out. HSE06 often makes so wide a gap too narrow, by a few tenths of an eV or, in the widest, by over 2 eV, so levels may lie further from one edge or both than is given, and one just inside the true gap may be missed. The edges' error also passes into the formation energies of charged states, and of those with a shallow or localised carrier.", "The remaining notes are on the crystal's structure and ground state.", "Another structure of this formula, one from Alexandria in space group Pmn2_1, lies 18 meV per atom below the crystal."]}, "run_times": {"this_property": ["Our DFT code, r²SCAN single point, 9 runs: from 5 s (8 atoms, 5×5×5 k-mesh) to 33 s (72 atoms, 1 k-point) on 4 vCPUs, summing to 2.6 min.", "Our DFT code, HSE06 single point with band energies (8 atoms, 54 k-points, bands at 1 k-point): 8 s on 16 vCPUs (AMD EPYC).", "Our DFT code, r²SCAN single point with band energies (8 atoms, 256 k-points, bands at 4 k-points): 6 s on 4 vCPUs (AMD EPYC).", "Our DFT code, r²SCAN DFPT Γ-point phonons, permittivity and Born charges with their ground state (8 atoms, 5×5×5 k-mesh, further k-points of its own for the field's response): 20 s on 4 vCPUs (AMD EPYC).", "pydefect, finite-size charge corrections, 30 runs: 2 to 4 s each on 4 vCPUs (Intel Xeon), summing to 92 s.", "Its runs, timed or not, include those on the perfect crystal, and any on an element, but not those behind its hull of competing phases."]}}